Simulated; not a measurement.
{"formula": "Ni3Cr2O8", "space_group": "C222_1", "property": "relaxed structure and formation energy", "method": {"name": "r²SCAN+U (U = 2.4 eV on Ni and 1 eV on Cr)", "program": "dft", "known_error": "On oxides and halides with a U in our tests, it missed measured formation enthalpies by 0.03 eV per atom and volumes by 1% on average. Its competing phases and elements may have used any of our builds. Put on one zero, their energies agreed within 0.13 meV per atom in nine of ten, but about one magnetic run in fifty ended in another state."}, "notes": ["A learned potential took the relaxation's first steps, and DFT finished it. No distortion of lower symmetry was looked for, except any that an order of spins or orbitals brings, so the crystal may be unstable against one.", "The hull is built from a list of measured and predicted phases of these elements, in the same method. Most of those were relaxed by a learned potential and then loosely by DFT, which in a few left the potential's cell as it was.", "The energies of the metals with a U, and of O₂, F₂ and Cl₂, each have a shift that is fitted to measured formation enthalpies.", "A label such as Ni1 counts that element's sites, in the structure's order.", "The formation energy is relative to Ni's fitted energy, Cr's fitted energy and O₂'s fitted energy.", "In our tests on oxides, the gap in r²SCAN with a U missed measured ones by 0.5 eV on average, and was about as often too wide as too narrow.", "r²SCAN+U can choose the wrong magnetic order, or give one to a crystal that really has none.", "With a U, an order of the d orbitals can distort a crystal far more than it really does."], "caution": "Some of these results are doubtful; see the notes after them.", "structure": {"cell": {"a": 5.897, "b": 11.343, "c": 8.143}, "sites": [["Ni", "4a", 0.242, 0, 0], ["Ni", "4b", 0, 0.1321, 0.25], ["Ni", "4b", 0, 0.6268, 0.25], ["Cr", "8c", 0.248, 0.374, 0.1195], ["O", "8c", 0.0152, 0.3824, 0.001], ["O", "8c", 0.0169, 0.1192, 0.4991], ["O", "8c", 0.2428, 0.2509, 0.7336], ["O", "8c", 0.2478, 0.0002, 0.7516]], "relaxed_in": "r²SCAN+U (U = 2.4 eV on Ni and 1 eV on Cr)", "before_relaxation": {"source": "a guess, made by putting other elements into another crystal's structure, and relaxing or resizing it with learned potentials", "space_group": "Cmce", "cell": {"a": 5.827, "b": 11.273, "c": 8.109}, "sites": [["Ni", "4a", 0, 0, 0], ["Ni", "8e", 0.25, 0.1296, 0.25], ["Cr", "8f", 0, 0.1259, 0.6184], ["O", "8f", 0, 0.0012, 0.2485], ["O", "8f", 0, 0.2487, 0.2355], ["O", "16g", 0.2396, 0.1187, 0.4973]]}}, "values": {"formation_energy_eV_per_atom": -1.516, "energy_above_hull_meV_per_atom": 67, "band_gap_eV": 0.19, "gap_is_direct": false, "least_direct_gap_eV": 0.39, "density_g_per_cm3": 4.98, "volume_Å3_per_atom": 10.47, "magnetic_order": "ferrimagnetic", "kind_of_order_is_decided_in_this_method": false, "net_moment_μB_per_formula_unit": 0.0, "dimensions_of_bonding": 3, "is_polar": false, "nearest_neighbours_Å": {"Cr–O": 1.68, "Ni–O": 2.0}, "neighbours": {"Ni1, Ni2 and Ni3": "6 O at 2.00 to 2.10 Å [NiO₆ octahedron, angles 79 to 99°]", "Cr": "4 O at 1.68 to 1.79 Å [CrO₄ tetrahedron]", "O1, O2 and O3": "1 Cr at 1.68 to 1.70 Å and 2 Ni at 2.00 to 2.09 Å", "O4": "1 Cr at 1.79 Å and 3 Ni (1 at 2.02, 1 at 2.07 and 1 at 2.10 Å)"}, "shortest_distances_of_other_pairs_Å": {"Ni–Ni": 2.9, "Ni–Cr": 3.29, "Cr–Cr": 3.46}, "lowest_mixture_of_other_formulas": [{"formula": "NiCrO4", "space_group": "Cmcm", "share_of_atoms": 0.615, "formation_energy_eV_per_atom": -1.564, "structure_is_from": "the Materials Project"}, {"formula": "NiO", "space_group": "Fm-3m", "share_of_atoms": 0.256, "formation_energy_eV_per_atom": -1.234, "structure_is_from": "the Materials Project"}, {"formula": "Cr2O3", "space_group": "R-3c", "share_of_atoms": 0.128, "formation_energy_eV_per_atom": -2.375, "structure_is_from": "the Materials Project"}], "energy_above_that_mixture_meV_per_atom": 67}, "notes_on_the_results": {"notes": ["The crystal's relaxation began in space group Cmce with 26 atoms in the primitive cell, and didn't keep that symmetry.", "Through its 6 O, each Ni shares edges with 4 Ni, and corners with 6 Cr. Through its 4 O, Cr shares corners with 9 Ni.", "Another structure of this formula, one built by analogy with a form of Ni₃V₂O₈, in space group Aea2, lies 4 meV per atom above the crystal, which counts as a tie, and has nearly the same volume.", "The magnetic order is undecided, since the lowest states are too close to rank with confidence.", "Occupations of the d shells' natural orbitals, out of 1 for each spin, with U = 1 eV on Cr and 2.4 eV on Ni: Ni1, majority 1.00 × 2, 0.99, 0.98 × 2 and minority 0.99 × 3, 0.16 × 2; Ni3, majority 1.00, 0.99 × 2, 0.98 × 2 and minority 0.99 × 3, 0.15, 0.14; Ni2, majority 1.00, 0.99 × 3, 0.98 and minority 0.99 × 3, 0.17, 0.16; Cr, majority 0.94, 0.50, 0.41, 0.40, 0.37 and minority 0.38, 0.36, 0.34, 0.31, 0.26.", "The electrons with a U may settle in several states, and this is the lowest that a search found in this cell. The orbitals with a U have less symmetry than the starting structure, and the atoms were free to follow.", "The band gap is indirect, from a point near k = (0.28, 1, 0) to Γ. Both edges of the gap belong to the spin of the negative moments. The least direct gap within one spin lies at a point near k = (0.29, 1, 0). Here k is in the reciprocal axes of the conventional cell."]}, "run_times": {"relaxation_and_ground_state": ["The learned potential PET-OMat, first guess at the structure, which DFT may not use (26 atoms): 14 s on 4 vCPUs (Intel Xeon).", "r²SCAN+U single point, 11 runs (26 atoms): from 14 s (24 k-points, spin-polarised, light settings) to 69 s (45 k-points, spin-polarised) on 4 vCPUs, summing to 7.2 min.", "r²SCAN+U single point, 90 runs (spin-polarised): from 10 s to 5.5 min (both of those: 26 atoms, 72 k-points, light settings) on 16 vCPUs, summing to 84 min.", "r²SCAN+U search for the lowest filling of the orbitals, 3 runs (26 atoms, spin-polarised, light settings): from 25 s to 12 min (both of those: 16 k-points) on 4 vCPUs, summing to 19 min.", "r²SCAN+U relaxation, 15 runs (spin-polarised): from 29 s (26 atoms, 72 k-points, 8 steps) to 12 min (26 atoms, 160 k-points, 15 steps) on 16 vCPUs, summing to 36 min.", "r²SCAN+U single point, 2 runs (26 atoms, 72 k-points, spin-polarised, light settings): 55 to 76 s each on 16 vCPUs (Intel Xeon).", "r²SCAN+U single point with band energies, 2 runs (26 atoms, 160 k-points, spin-polarised): 49 s (bands at 19 k-points) and 74 s (bands at 107 k-points) on 16 vCPUs (Intel Xeon).", "Together these used 35 vCPU-hours."]}}